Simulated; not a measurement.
{"formula": "TlInTe2", "space_group": "I4/mcm", "property": "sound speeds, the Debye temperature, and rough estimates of the thermal conductivity", "method": {"name": "Christoffel's equation for sound, starting from the crystal as relaxed in RPBE", "program": "dft", "in_general": "The elastic constants, from strained cells in the ground state's own method, give the speeds and the Debye temperature. Cahill's model gives the conductivity of a glass, and Slack's formula a rough one for the crystal, with no scattering calculated and the anharmonicity guessed from Poisson's ratio. In our test on 51 measured crystals, with r²SCAN's elastic constants, Slack's was typically off by a factor of 2.6, either way. The ground state's own program gives the stresses. Our own scripts fit the elastic constants to them, and apply the published formulas."}, "caution": "Some of these results are doubtful; see the notes after them.", "structure": {"cell": {"a": 9.006, "c": 7.466}, "sites": [["Tl", "4a", 0, 0, 0.25], ["In", "4b", 0, 0.5, 0.25], ["Te", "8h", 0.1723, 0.6723, 0]], "relaxed_in": "RPBE", "starting_structure": "a measured one from the Crystallography Open Database"}, "values": {"longitudinal_sound_speed_of_a_polycrystal_in_km/s": null, "shear_sound_speed_of_a_polycrystal_in_km/s": null, "Debye_mean_of_the_sound_speeds_in_km/s": null, "highest_sound_speed_in_any_direction_in_km/s": null, "lowest_sound_speed_in_any_direction_in_km/s": null, "acoustic_impedance_of_a_polycrystal_in_MRayl": null, "Debye_temperature_from_the_elastic_constants_in_K": null, "least_lattice_thermal_conductivity_at_300_K_by_Cahill's_model_in_W/(m_K)": null, "lattice_thermal_conductivity_at_300_K_by_Slack's_formula_in_W/(m_K)": null}, "notes_on_the_results": {"notes": ["Sound, from the elastic constants by the DFT code's RPBE: there are no speeds to give.", "Stiffness: a strain of about 1% moves atoms by up to 0.32 Å, too far for the stresses to be taken as linear in it, so there are no reliable elastic constants. The crystal is very soft along that motion, or unstable. Atoms of the site Tl move furthest, one of them roughly along b, under the strain ε₂ = +1%, ε₅ = −1.5% (x along a and y in the plane of a and b).", "A linear fit to the stresses all the same gives, in GPa, C₁₁ = 6.8, C₁₂ = −1.3, C₁₃ = 4.4, C₃₃ = 41.8, C₄₄ = 2.0, C₆₆ = 7.1 (atoms relaxed under strains of about 1%, x along a and y in the plane of a and b). Hill's mean of those gives a bulk modulus of 5.2 GPa and a shear modulus of 4.2 GPa. These numbers may be far off, and don't count as results."]}, "run_times": {"this_calculation": ["RPBE relaxation in a fixed cell for the elastic constants, 4 runs (8 atoms, 4×4×4 k-mesh): from 39 s (4 steps) to 1.9 min (13 steps) on 4 vCPUs, summing to 4.3 min."]}}